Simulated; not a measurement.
{"formula": "Cr3.75W1.25Si3", "space_group": "I4/mcm", "property": "random alloy", "of": {"alloy": "(Cr1-xWx)5Si3", "x": 0.25}, "method": {"name": "r²SCAN on a special quasirandom cell of 64 atoms, at 0 K and without the entropy of mixing", "program": "The DFT code, and icet 4.0 for the arrangement", "known_error": "We have no test on such alloys, and in our tests on eight alloys of two metals, the mixing energy missed the measured or fitted one by 17 meV per atom on average, and by 48 in Cu–Au."}, "notes": ["In our tests on metals, r²SCAN made strong magnets' moments 14% too large on average, and gave moments to many that have no magnetic order, which can also shift a mixing energy.", "W is spread evenly over 2 kinds of site, though real atoms may prefer one.", "r²SCAN puts the magnetic metals Cr, Fe and Co too low in energy beside many of their compounds, so one that has been made can seem unstable, most of all where that element is among its competing phases. In our tests, the formation energies of CoSb, Co₂P, Zr₂Co, HfCo₂, FeGe, FeSi and Cr₃Si lay about 0.1 to 0.2 eV per atom above measured ones, but those of Pt's alloys with Cr or Fe (CrPt₃, FePt, FePt₃ and Fe₃Pt) lay about as far below."], "structure": {"cell": {"a": 9.357, "c": 4.722}, "sites": [[{"Cr": 0.75, "W": 0.25}, "4b", 0, 0.5, 0.25], [{"Cr": 0.75, "W": 0.25}, "16k", 0.0781, 0.2248, 0], ["Si", "4a", 0, 0, 0.25], ["Si", "8h", 0.1642, 0.6642, 0]], "relaxed_in": "r²SCAN", "starting_structure": "one between the relaxed Cr5Si3 and W5Si3, both begun in the structure of Cr5Si3, which is a measured one from the Crystallography Open Database"}, "values": {"mixing_energy_meV_per_atom": 6.8, "interaction_parameter_eV_per_shared_site": 0.058, "formation_energy_eV_per_atom": -0.175, "net_spin_moment_μB_per_atom": null, "mean_sizes_of_spin_moments_in_atomic_spheres_μB": {"Cr": 1.75, "W": 0.06}, "density_g_per_cm3": 8.18, "volume_Å3_per_atom": 12.92, "volume_above_vegards_law_percent": 1.8}, "ground_state": {"method": "r²SCAN", "program": "dft", "energy_above_hull_meV_per_atom": 31}, "notes_on_the_results": {"notes": ["Among measured and predicted phases the hull is of Cr5Si3 (P6_3/mcm), W2Si (Fddd) and W3Si4 (I4/mmm), and lies 24 meV per atom below the end members in this structure, from which the mixing energy is taken.", "The mixing energy takes the end members on the cell's own k-points, and would be 6.9 meV per atom with them on their usual meshes. In our tests on small cells of metals, the k-points left errors of up to 4 meV per atom in the mixing energy.", "The cell's spins were started in the antiferromagnetic order that was found for Cr5Si3. No other start was tried, so a lower state may exist, and a real alloy's spins may be disordered. The mixing energy is taken from each end member's own lowest state, which for W5Si3 has no moments.", "Of its spins, 1 of the 27 on Cr ended reversed.", "The cell's net moment of 0.01 μB per atom doesn't count as a value, since it depends on how this one arrangement shares the atoms between the two directions of spin.", "The structure is the supercell's average, in Cr5Si3's symmetry, and the atoms lie up to 0.13 Å from its sites. A learned potential took the relaxation's first steps, and DFT finished it.", "The formation energy is relative to antiferromagnetic bcc Cr, bcc W and diamond Si.", "The Cr₅Si₃ on the hull lies 29 meV per atom below a measured form, which is in space group I4/mcm (COD 1527284)."]}, "run_times": {"this_property": ["r²SCAN single point, 3 runs (16 atoms): from 9 s (320 k-points, light settings) to 18 s (45 k-points, spin-polarised) on 4 vCPUs, summing to 43 s.", "r²SCAN single point, 40 runs (spin-polarised): from 7 s (16 atoms, 256 k-points, light settings) to 82 s (16 atoms, 320 k-points, light settings) on 16 vCPUs, summing to 17 min.", "r²SCAN relaxation (16 atoms, 192 k-points, spin-polarised, 8 steps): 2.6 min on 4 vCPUs (Intel Xeon Platinum 8259CL).", "r²SCAN relaxation, 10 runs (16 atoms, spin-polarised): from 21 s (180 k-points, 8 steps) to 1.7 min (192 k-points, 7 steps) on 16 vCPUs (AMD EPYC), summing to 6.8 min.", "r²SCAN single point, 43 runs (16 atoms, 320 k-points, spin-polarised, light settings): 20 s to 17 min each on 16 vCPUs, summing to 3.7 h.", "r²SCAN single point, 11 runs (16 atoms, 320 k-points, spin-polarised, light settings): 4.5 to 13 min each on 32 vCPUs, summing to 69 min.", "r²SCAN single point, with its SCF unconverged, 11 runs (16 atoms, 320 k-points, spin-polarised, light settings): 6.9 to 12 min each on 16 vCPUs (AMD EPYC), summing to 1.7 h.", "r²SCAN single point with band energies (16 atoms, 540 k-points, bands at 314 k-points, spin-polarised): 54 s on 16 vCPUs (AMD EPYC).", "The learned potential PET-MAD, first guess at the structure, which DFT may not use (16 atoms): 11 s on 4 vCPUs (AMD EPYC).", "r²SCAN single point, 6 runs (16 atoms): from 12 s (45 k-points, spin-polarised) to 26 s (192 k-points, spin-polarised, light settings) on 4 vCPUs (AMD EPYC), summing to 1.7 min.", "r²SCAN single point, 3 runs: from 26 s (16 atoms, 480 k-points) to 8.4 min (64 atoms, 120 k-points, spin-polarised) on 16 vCPUs (AMD EPYC), summing to 10 min.", "r²SCAN relaxation, 4 runs: from 8 s (16 atoms, 81 k-points, 5 steps) to 9.3 min (64 atoms, 48 k-points, spin-polarised, 5 steps) on 16 vCPUs (AMD EPYC), summing to 9.8 min.", "r²SCAN single point with band energies (16 atoms, 192 k-points, bands at 129 k-points): 13 s on 16 vCPUs (AMD EPYC).", "The learned potential PET-OMat, relaxations of the shaken end members, with the choice of their supercell (64 atoms): 24 s on 4 vCPUs (AMD EPYC).", "icet and the learned potential PET-OMat, search for a special quasirandom structure, and its relaxation to start DFT from (64 atoms): 34 s on 4 vCPUs (AMD EPYC).", "r²SCAN relaxation, unconverged (64 atoms, 48 k-points, spin-polarised, 6 steps): 25 min on 16 vCPUs (AMD EPYC).", "Together these used 142 vCPU-hours.", "Its runs, timed or not, include those on its pure end members."]}}